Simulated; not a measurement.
{"material": "amorphous Ga₀.₆Ti₀.₄O₁.₇ on 4H-SiC", "family": "amorphous insulators on GaN and silicon carbide", "design": {"channel": "4H-SiC", "host": "Ga", "guest": "Ti", "share": 0.4, "nitrogen": 0}, "what": "band alignment of amorphous Ga₀.₆Ti₀.₄O₁.₇ on 4H-SiC(0001)", "method": "The line-up is the mean of 10 stacks in r²SCAN, and the insulator's edges are the median of 6 vibrating cells in dielectric-dependent PBE0. All were quenched with the learned potential PET-MAD. The channel's edges are HSE06's, with spin–orbit coupling. The code is our DFT code, but for the channel's lattice and spin–orbit shift and the permittivity, which are VASP's. The interfaces are abrupt, with no interlayer. A stack has a gap if r²SCAN gives it over 0.3 eV at its one k-point. The others are averaged in, and the barriers are unsound if they are the majority. The optical permittivity is from r²SCAN in VASP.", "check_against_measurements": {"summary": "Barriers for holes were compared with 18 photoemission values from three groups, mostly of simple oxides on GaN. A change of insulator within one group's values was 0.63 eV off, against 1.03 eV for predicting no change, but among the metal oxides alone it was hardly better than predicting no change. Barriers for electrons failed the same check (1.6 eV off, no better than no change), and oxynitrides, the interface's own dipole and the other properties are unchecked.", "properties": {"barrier for holes": {"bar": "missed, with an error in a change of 0.63 eV, where 0.5 was allowed and predicting no change gives 1.03", "least_change_taken_as_resolved": "0.65 eV"}}, "failed": {"barrier for electrons": "an error in a change of 1.63 eV, against a bar of 0.50 and 1.60 for predicting no change"}}, "known_limit": "Against 12 measured cases on GaN and SiC, ten of this method's conduction edges were within about 0.8 eV, as often high as low. MgO's was about 3 eV too low, and that of an oxide of Al and Ti 1.5 eV too high. So a change in the barrier for electrons between insulators was no better than predicting none.", "caveats": ["By our own rule, a cell is partly crystallised if its cations' strongest Bragg peak is over half a perfect crystal's. Glassy ones have 0.15 to 0.4 of it, and some lie between.", "The hybrid's gaps of these glasses can miss those of real films by about 2 eV either way. Silica's is 9.9 eV against a measured 8.9 (Afanas'ev and Stesmans, 2000), and MgO's barriers on GaN are 2.3 eV for holes and 0.1 for electrons, against a measured 1.2 and 2.8 (Supardan and colleagues, 2019)."], "percent_of_stacks_with_a_gap": 100.0, "channel_gap_ev": 3.137, "values": {"electron_barrier_ev": -0.153, "hole_barrier_ev": 2.582, "insulator_gap_ev": 5.566, "density_g_cm3": 4.125, "optical_permittivity": 3.747}, "standard_errors_of_sampling": {"electron_barrier_ev": 0.061, "hole_barrier_ev": 0.07, "insulator_gap_ev": 0.049, "density_g_cm3": 0.05, "optical_permittivity": 0.031}, "partly_crystallised_but_counted_with_the_rest": {"stacks": "1 of 10", "cells_of_the_glass": "0 of 6"}, "definitions": "The barrier for holes is the channel's valence edge less the insulator's, and that for electrons is the insulator's conduction edge less the channel's. By our own rule, the glass's valence edge passes over one filled level for every 20 anions, which in oxides usually puts it 0.2 to 0.7 eV under the highest, and with nitrogen can put it further. Its conduction edge passes over up to as many empty levels that are spread over fewer than ten atoms.", "run_times": ["r²SCAN and HSE06 on the channel's crystal in our DFT code (8 atoms): 8 s on 16 vCPUs (Intel Xeon).", "melt, quench and vibrations of the glass with PET-MAD, 6 runs (116 atoms): 2,229 to 3,043 s each on 4 vCPUs (AMD EPYC).", "r²SCAN relaxation of the glass in our DFT code, 6 runs (116 atoms): 221 to 448 s each on 16 vCPUs (AMD EPYC).", "levels of the glass in our DFT code, once with HSE06 and twice with dielectric-dependent PBE0, 6 runs (116 atoms): 527 to 951 s each on 16 vCPUs (AMD EPYC, Intel Xeon).", "melt and quench of the insulator on the channel with PET-MAD, 10 runs (288 atoms): 1,259 to 1,752 s each on 16 vCPUs (AMD EPYC).", "r²SCAN relaxation of the stack in our DFT code, 10 runs (384 atoms): 227 to 689 s each on 16 vCPUs (AMD EPYC, Intel Xeon)."]}